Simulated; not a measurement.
{"formula": "Pd3PtAg", "space_group": "C2/m", "property": "orbital make-up of the electronic states", "method": {"name": "r²SCAN, with Löwdin's projections of the states", "program": "our DFT code", "known_error": "In our tests on 61 crystals, our DFT code and VASP agreed within 0.05 eV on a centre and 1 point on a share nine times in ten, but another choice of orbitals often changes a share by 10 to 60% of itself, and typically moves a centre by 0.1 eV, or by 0.3 for an early metal's d and 0.7 for a metal's p."}, "notes": ["Our DFT code projects the states on free atoms' orbitals, made orthogonal by Löwdin's method, and our own script averages over energy, so counts and shares are approximate.", "A shell's centre is the mean energy of the middle 80% of its filled states, over all its element's atoms, and its marks are the means around their 10% and 90% points. Its count includes its share of the bonds, so a formally empty shell has one too.", "Energies are from the Fermi level, and states are counted down to −12 eV. A shell may have gaps between its marks, so its centre is a mean and needn't be a level. Weight in a distant band can pull a mark far out, and the centre too.", "Densities of states are of both spins, and are converged to about 5%, except beside narrow peaks and in dips. Those at the Fermi level are averaged over about 0.1 eV, so beside a steep edge they take in its tail.", "The rest of the states lies in shells that aren't named, such as most elements' outer s, or in no orbital, as between the atoms. Most metals' empty p shells aren't projected on, so their neighbours' counts and shares take in part of that weight.", "These states are calculated without spin–orbit coupling, which would split Pt 5d.", "The remaining notes are on the crystal's structure and ground state.", "The magnetic orders were compared without spin–orbit coupling, which is strong on Pt, and can change which is lowest."], "caution": "The crystal's structure or ground state is in some doubt; see the notes after the results.", "structure": {"cell": {"a": 17.07, "b": 2.766, "c": 6.744, "beta": 103.58}, "sites": [["Pd", "4i", 0.0152, 0, 0.2231], ["Pd", "4i", 0.1831, 0, 0.3884], ["Pd", "4i", 0.2166, 0, 0.8149], ["Pt", "4i", 0.4154, 0, 0.4195], ["Ag", "4i", 0.3836, 0, 0.9794]], "relaxed_in": "r²SCAN", "starting_structure": "a calculated one from the Alexandria database"}, "values": {"filled_shells": {"Pd 4d": {"electrons_per_atom": 9.3, "centre_eV": -2.38, "lower_mark_eV": -4.7, "upper_mark_eV": -0.5}, "Pt 5d": {"electrons_per_atom": 9.0, "centre_eV": -2.97, "lower_mark_eV": -5.2, "upper_mark_eV": -0.5}, "Ag 4d": {"electrons_per_atom": 9.8, "centre_eV": -4.19, "lower_mark_eV": -5.4, "upper_mark_eV": -1.9}}, "states_at_the_fermi_level_per_eV_per_atom": 1.09, "mean_states_per_eV_per_atom_in_ranges_from_the_fermi_level": {"−1.5 to 0 eV": 1.64, "−0.3 to 0 eV": 1.5, "0 to 0.3 eV": 0.92, "0 to 1.5 eV": 0.4}, "shares_at_the_fermi_level_percent": {"Pd 4d": 62, "Pt 5d": 28, "Ag 4d": 2, "the rest": 8}, "states_at_the_fermi_level_per_eV_per_atom_of_its_element": {"Pd 4d": 1.12, "Pt 5d": 1.55, "Ag 4d": 0.12}}, "ground_state": {"method": "r²SCAN", "program": "our DFT code", "energy_above_hull_meV_per_atom": 52, "magnetic_order": "ferromagnetic"}, "notes_on_the_results": {"notes": ["Within 1.5 eV of the Fermi level the density of states, per eV and atom and averaged over about 0.1 eV, is highest (1.89) at −0.40 eV. Within 1.5 eV of the Fermi level it is lowest (0.25) at +1.10 eV.", "The remaining notes are on the crystal's structure and ground state.", "DFT often gives a metal weak moments that the real one lacks, so this one's may not be real.", "Spin–orbit coupling takes the ground state's largest spin moment from 0.39 to 0.27 μB."]}, "run_times": {"this_property": ["Our DFT code, r²SCAN single point with density of states (10 atoms, 1,014 k-points, 5,760-point k-mesh for the density of states, spin-polarised): 7.5 min on 16 vCPUs (Intel Xeon)."]}}